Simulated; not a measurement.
{"formula": "Sr2(O2)F2", "space_group": "C2/m", "property": "elastic stiffness", "method": {"name": "r²SCAN, from the stresses under strains of about 1% with the atoms relaxed, at 0 K", "program": "dft", "known_error": "In our tests of r²SCAN on semiconductors and insulators without moments, the bulk modulus was typically 6% from the measured one (167 crystals), and the shear modulus 4%, mostly too high (57)."}, "notes": ["The constants are the independent ones, in Voigt's notation, with x along a and y in the plane of a and b.", "The first three moduli are a polycrystal's, as Hill's means of Reuss's and Voigt's bounds, and they give the sound speeds and the Debye temperature. The hydrostatic bulk modulus is a single crystal's, in the limit of zero pressure. The minimum conductivity is Cahill's estimate of what vibrations alone would carry in the same solid fully disordered, at high temperature, and isn't the crystal's.", "An elastically stable crystal can still have unstable vibrations.", "The remaining notes are on the crystal's structure and ground state.", "The gap in r²SCAN is typically 20 to 30% too narrow, by our tests."], "values": {"bulk_modulus_GPa": 77.3, "shear_modulus_GPa": 34.1, "young_modulus_GPa": 89.1, "poisson_ratio": 0.31, "elastically_stable": true, "elastic_constants_GPa": {"C11": 104, "C12": 55.6, "C13": 47.7, "C22": 125, "C23": 69.1, "C33": 133, "C44": 43.3, "C55": 35.8, "C66": 32.7, "C15": 4.9, "C25": -3.0, "C35": 7.2, "C46": 6.8}, "density_g_per_cm3": 4.38, "hydrostatic_bulk_modulus_GPa": 76.0, "bulk_modulus_bounds_GPa": [76.0, 78.5], "shear_modulus_bounds_GPa": [33.2, 35.0], "universal_anisotropy_index": 0.3, "bulk_over_shear_modulus": 2.27, "young_moduli_along_x_y_z_GPa": [75.3, 76.2, 89.5], "linear_compressibilities_along_x_y_z_per_TPa": [6.34, 3.11, 3.7], "longitudinal_sound_speed_km_per_s": 5.29, "transverse_sound_speed_km_per_s": 2.79, "mean_sound_speed_km_per_s": 3.12, "debye_temperature_K": 372, "minimum_lattice_thermal_conductivity_W_per_m_K": 0.97}, "structure": {"cell": {"a": 6.43, "b": 4.43, "c": 6.546, "beta": 93.71}, "sites": [["Sr", "4i", 0.1983, 0, 0.7594], ["O", "4g", 0, 0.3318, 0], ["F", "4i", 0.1845, 0, 0.3753]], "relaxed_in": "r²SCAN", "starting_structure": "a calculated one from the Open Quantum Materials Database"}, "ground_state": {"method": "r²SCAN", "program": "dft", "energy_above_hull_meV_per_atom": 22, "magnetic_order": "none"}, "run_times": {"this_property": ["r²SCAN relaxation in a fixed cell for the elastic constants, 5 runs (6 atoms, 243 k-points): from 7 s (1 step) to 14 s (5 steps) on 4 vCPUs (AMD EPYC), summing to 59 s.", "r²SCAN relaxation in a fixed cell for the elastic constants, 4 runs (6 atoms, 243 k-points): from 9 s to 12 s (both of those: 4 steps) on 16 vCPUs (AMD EPYC), summing to 40 s.", "Together these used 15 vCPU-minutes."]}}